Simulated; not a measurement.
{"formula": "Sr2YOsO6", "space_group": "P2_1/c", "property": "Bader charges", "method": {"name": "r²SCAN, with Bader's analysis of the density", "program": "our DFT code", "known_error": "In our tests on over 100 crystals, our DFT code's and VASP's mean charges of an element differed by 0.01 e in the median, and by about 0.3 e at most, in perchlorates, where our DFT code's match a calculation with all the electrons."}, "notes": ["A Bader charge is not an oxidation state: in a salt it's usually smaller, and in an alloy it also counts how the atoms share the space.", "Our own script averages the atoms' charges, and gives any maximum of the density on a bond between two like atoms of a non-metal or metalloid to those atoms.", "The values leave out spin–orbit coupling.", "The remaining notes are on the crystal's structure and ground state.", "The magnetic orders were compared without spin–orbit coupling, which is strong on Os, and can change which is lowest.", "r²SCAN can choose the wrong magnetic order, or give one to a crystal that really has none."], "caution": "The crystal's structure or ground state is in some doubt; see the notes after the results.", "values": {"mean_charges_e": {"Sr": 1.62, "Y": 2.19, "Os": 2.35, "O": -1.3}, "mean_basin_volumes_Å3": {"Sr": 16.5, "Y": 11.8, "Os": 10.6, "O": 13.7}}, "structure": {"cell": {"a": 5.779, "b": 5.825, "c": 9.997, "beta": 125}, "sites": [["Sr", "4e", 0.2581, 0.0337, 0.7507], ["Y", "2a", 0, 0, 0], ["Os", "2d", 0.5, 0, 0.5], ["O", "4e", 0.1945, 0.0176, 0.2661], ["O", "4e", 0.2675, 0.6996, 0.0371], ["O", "4e", 0.3421, 0.2292, 0.0389]], "relaxed_in": "r²SCAN", "starting_structure": "a calculated one from the Materials Project"}, "ground_state": {"method": "r²SCAN", "program": "our DFT code", "energy_above_hull_meV_per_atom": 0, "magnetic_order": "antiferromagnetic"}, "notes_on_the_results": {"notes": ["The remaining notes are on the crystal's structure and ground state.", "Without a U, the gap in r²SCAN of a compound with moments on an open d shell can be several times too narrow."]}, "run_times": {"this_property": ["Our DFT code, r²SCAN single point with Bader charges (20 atoms, 150 k-points, spin-polarised): 57 s on 16 vCPUs (AMD EPYC)."]}}